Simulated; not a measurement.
{"formula": "Rb8PaO6", "space_group": "R-3", "property": "orbital make-up of the electronic states", "method": {"name": "r²SCAN+rVV10, with Löwdin's projections of the states", "program": "our DFT code", "known_error": "In our tests on 61 crystals, our DFT code and VASP agreed within 0.05 eV on a centre and 1 point on a share nine times in ten, but another choice of orbitals often changes a share by 10 to 60% of itself, and typically moves a centre by 0.1 eV, or by 0.3 for an early metal's d and 0.7 for a metal's p."}, "notes": ["Our DFT code projects the states on free atoms' orbitals, made orthogonal by Löwdin's method, and our own script averages over energy, so counts and shares are approximate.", "A shell's centre is the mean energy of the middle 80% of its filled states, over all its element's atoms, and its marks are the means around their 10% and 90% points. Its count includes its share of the bonds, so a formally empty shell has one too.", "What a shell has below the lowest energy that is counted, as in the 2s bands of N, O and F, is left out, so its count can be short.", "Energies are from the Fermi level, and states are counted down to −12 eV, or −17 for Rb 4p. A shell may have gaps between its marks, so its centre is a mean and needn't be a level. Weight in a distant band can pull a mark far out, and the centre too.", "In reality the 5f states of Pa are much changed by spin–orbit coupling and by correlation, which are left out, so their figures are only a rough guide.", "Densities of states are of both spins, and are converged to about 5%, except beside narrow peaks and in dips. Those at the Fermi level are averaged over about 0.1 eV, so beside a steep edge they take in its tail.", "The empty d shell of Rb isn't projected on, though those of Ca, Sr and Ba are. So the other atoms' figures take in part of that weight, and can read up to about a fifth higher than they would beside one of those three.", "The d shell of Pa is wide enough to take in part of the neighbours' states, so its weight in the filled states and at the Fermi level can be too high.", "These states are calculated without spin–orbit coupling, which would split Rb 4p.", "The remaining notes are on the crystal's structure and ground state.", "Few compounds of Pa have been made, so a missing competing phase is likelier than usual."], "caution": "Some of these results are doubtful; see the notes after them.", "values": {"filled_shells": {"Rb 4p": {"electrons_per_atom": 5.9, "centre_eV": -11.73, "lower_mark_eV": -12.3, "upper_mark_eV": -10.6}, "Pa 6d": {"electrons_per_atom": 1.7, "centre_eV": -2.68, "lower_mark_eV": -3.4, "upper_mark_eV": -2.4}, "Pa 5f": {"electrons_per_atom": 1.5, "centre_eV": -1.76, "lower_mark_eV": -2.1, "upper_mark_eV": -1.1}, "O 2p": {"electrons_per_atom": 5.1, "centre_eV": -1.84, "lower_mark_eV": -2.8, "upper_mark_eV": -1.1}}, "states_at_the_fermi_level_per_eV_per_atom": 0.12, "mean_states_per_eV_per_atom_in_ranges_from_the_fermi_level": {"−1.5 to 0 eV": 0.58, "−0.3 to 0 eV": 0.12, "0 to 0.3 eV": 0.13, "0 to 1.5 eV": 0.13}, "shares_at_the_fermi_level_percent": {"O 2p": 6, "Pa 5f": 1, "the rest": 94}, "states_at_the_fermi_level_per_eV_per_atom_of_its_element": {"Pa 6d": 0.004, "Pa 5f": 0.012, "O 2p": 0.016}}, "structure": {"cell": {"a": 6.849, "c": 33.173}, "sites": [["Rb", "6c", 0, 0, 0.3333], ["Rb", "18f", 0, 0.3582, 0.0839], ["Pa", "3a", 0, 0, 0], ["O", "18f", 0, 0.7387, 0.04]], "relaxed_in": "r²SCAN+rVV10", "starting_structure": "a calculated one from the Alexandria database"}, "ground_state": {"method": "r²SCAN+rVV10", "program": "our DFT code", "energy_above_hull_meV_per_atom": 0, "magnetic_order": "none"}, "notes_on_the_results": {"notes": ["Within 1.5 eV of the Fermi level the density of states, per eV and atom and averaged over about 0.1 eV, is highest (2.23) at −1.20 eV. It stays above half of that from −1.33 to −0.98 eV. Within 1.5 eV of the Fermi level it is lowest (0.008) at −0.70 eV.", "The rest of the states lies in shells that aren't named, such as most elements' outer s, or in no orbital, as between the atoms. At the Fermi level it is so large that the named shells are a poor description. Most metals' empty p shells aren't projected on, so their neighbours' counts and shares take in part of that weight.", "The remaining notes are on the crystal's structure and ground state.", "r²SCAN puts the filled 5f levels of protactinium too high and the empty ones too low, which can close a gap. Such salts are usually insulators, so the real crystal may well have a gap."]}, "run_times": {"this_property": ["Our DFT code, r²SCAN+rVV10 single point with density of states (15 atoms, 6×6×6 k-mesh, 11×11×11 k-mesh for the density of states): 44 s on 16 vCPUs (AMD EPYC)."]}}